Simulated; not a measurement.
{"formula": "KAmHP3O10", "space_group": "P-1", "property": "magnetic ordering temperature, exchange couplings and magnons", "method": {"name": "r²SCAN fit to collinear orders' energies, with a classical Monte Carlo", "program": "The DFT code and UppASD 6.0.2", "known_error": "Our tests had too few crystals with such spins to give its error."}, "notes": ["These values belong to the calculated collinear order, which may well not be the real one, and another order would have others.", "The couplings are from the energies of collinear orders, with the relaxed crystal held. 18 runs were made, in cells of up to 64 atoms. The k-meshes have 24 to 45 points.", "The Curie–Weiss temperature is much rougher than an ordering temperature, and can have the wrong sign where couplings compete.", "With the same couplings, quantum spins S would have mean-field and Curie–Weiss temperatures (S + 1)/S times as large as these classical ones.", "The remaining notes are on the crystal's structure and ground state.", "Nearly all the compounds of Am from which the hull is built are copies of like elements' compounds, so a missing competing phase is likelier than usual.", "A partly filled 5f shell has several states in r²SCAN, and a calculation can end in one that is up to 0.1 eV per atom above the lowest, with another gap and another ranking of the magnetic orders. In our tests against measurement, r²SCAN bound trivalent americium too weakly, by about 0.8 eV for each Am atom, and tetravalent by 0.4. So it can make americium divalent where it really isn't.", "The ground state's moments on americium are the spins alone, without the orbital moments that spin–orbit coupling brings. In trivalent americium, the usual kind, the orbital moment cancels the spin, so americium may really have no moment.", "r²SCAN puts the filled 5f levels of americium too high and the empty ones too low, so the real gap may be much wider than r²SCAN's, as it was by 1.5 to 2 eV in our tests of three dioxides.", "The ground state's two gaps alone don't show whether spin–orbit coupling has inverted the bands.", "With spin–orbit coupling a gap in r²SCAN is usually too narrow, unless the bands are inverted, so it needn't be nearer the real one than the gap without.", "r²SCAN can choose the wrong magnetic order, or give one to a crystal that really has none."], "caution": "Some of these results are doubtful; see the notes after them.", "values": {"curie_temperature_K": null}, "structure": {"cell": {"a": 7.009, "b": 7.829, "c": 8.57, "alpha": 73.45, "beta": 73.49, "gamma": 82.84}, "sites": [["K", "2i", 0.2086, 0.2222, 0.0381], ["Am", "2i", 0.2209, 0.1321, 0.5146], ["H", "2i", 0.3145, 0.6961, 0.0797], ["P", "2i", 0.1487, 0.54, 0.6399], ["P", "2i", 0.3293, 0.7292, 0.8158], ["P", "2i", 0.3324, 0.8069, 0.3404], ["O", "2i", 0.0399, 0.3478, 0.3328], ["O", "2i", 0.1396, 0.9255, 0.3676], ["O", "2i", 0.1368, 0.3423, 0.6779], ["O", "2i", 0.1947, 0.888, 0.7631], ["O", "2i", 0.2579, 0.6412, 0.0094], ["O", "2i", 0.2766, 0.6038, 0.4492], ["O", "2i", 0.2857, 0.5667, 0.7504], ["O", "2i", 0.4189, 0.7972, 0.1624], ["O", "2i", 0.4509, 0.2451, 0.2413], ["O", "2i", 0.4671, 0.8654, 0.425]], "relaxed_in": "r²SCAN", "starting_structure": "a guess, made by putting other elements into another crystal's structure, with its cell estimated from like compounds, by learned potentials and a fit to DFT's volumes"}, "ground_state": {"method": "r²SCAN", "program": "dft", "energy_above_hull_meV_per_atom": 0, "magnetic_order": "ferromagnetic", "kind_of_order_is_decided_in_this_method": false}, "notes_on_the_results": {"notes": ["Because of the f moments of Am, none of the figures below is given as a value.", "They are fitted to E = −Σ J e·e over pairs of unit vectors, so a positive J favours parallel spins. There are 7 couplings, out to 7.8 Å, which take in those of longer bonds. Of the couplings, 1 is too small to tell from none, and taken as none. The fit misses the energies by 0.00 meV per spin, where those energies span 0.92 meV per spin. The spins are Am 6.0 μB, by the orders' net moments. Spin–orbit coupling is left out, and the functional describes the f moments of Am badly, so what follows may be far from the truth.", "The chief couplings in meV, each with the first atom's number of such neighbours: Am–Am +0.44 (1 at 4.03 Å), −0.07 (1 at 4.17 Å), +0.19 (1 at 6.17 Å), +0.14 (2 at 7.01 Å), +0.01 (1 at 7.27 Å), 0.00 (2 at 7.83 Å).", "All of one atom's couplings add up to: Am +0.86 meV.", "In the model this order is stable against every small turn, so no spiral, canting or other order lies lower.", "In a classical Monte Carlo (UppASD) it orders at 1.1 K, against 3.3 K in mean field. In one direction its order has next to no stiffness, since its layers or chains are hardly coupled or since couplings cancel, and a lone layer or chain of such spins never quite orders. So the Monte Carlo's figure is only an estimate: the temperature at which the order spreads across the finite sample that was simulated, or across one of its layers. Whether and where the real crystal orders would depend on its anisotropy and on quantum fluctuations, which are left out. The Curie–Weiss temperature is +3.3 K for these classical spins.", "Magnons, by UppASD's linear spin-wave theory without anisotropy: their band is 0.61 meV wide, and some spins twist almost freely, at least in one direction, so no stiffness is given for the long waves.", "The remaining notes are on the crystal's structure and ground state.", "The magnetic order is undecided, since the lowest states are too close to rank with confidence.", "The magnetic order is in doubt, since the runs that ranked the orders may have filled the orbitals differently."]}, "run_times": {"this_property": ["r²SCAN single point, 15 runs (spin-polarised): from 5.6 min (32 atoms, 45 k-points) to 35 min (64 atoms, 24 k-points) on 16 vCPUs (Intel Xeon), summing to 4.2 h.", "r²SCAN single point, 3 runs (64 atoms, spin-polarised): from 7.4 min to 14 min (both of those: 24 k-points) on 32 vCPUs (Intel Xeon), summing to 33 min.", "r²SCAN single point, with its SCF unconverged, 4 runs (64 atoms, spin-polarised): from 7.2 min (24 k-points) to 10 min (3×3×3 k-mesh) on 16 vCPUs (Intel Xeon), summing to 35 min.", "UppASD, classical Heisenberg Monte Carlo temperature scan with the model's ground state and spin waves (2 spins and 8 couplings per cell, supercells of some thousands of spins): 55 s on 16 vCPUs (AMD EPYC).", "Together these used 94 vCPU-hours."]}}